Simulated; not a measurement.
{"formula": "Sr2HfO4", "space_group": "I4/mmm", "property": "point defect", "of": {"defect": "O vacancy", "site": ["O", "4e", 0, 0, 0.1643]}, "method": {"name": "DD-RSH-CAM supercell at one k-point, with the atoms held where r²SCAN left them after a search in PBEsol, and corrected for its size", "program": "VASP 6.6.1, with our DFT code for the band gap and the permittivities, and pydefect 0.10.1 for the correction", "known_error": "Seven anion vacancies' levels were 0.2 eV from measured ones on average."}, "notes": ["VASP then ran DD-RSH-CAM on three of the defect's structures and on the perfect cell, with the atoms held. Those are the states that were stable in r²SCAN or might become so, and the hybrid hasn't tested any other charge. The valence-band top is the perfect cell's highest level, moved by r²SCAN's step from its k-point to the true top, and the gap of 6.7 eV is DD-RSH-CAM's by our DFT code. These values leave out spin–orbit coupling, which hardly changes the ground state's gap. DD-RSH-CAM's share of exact exchange falls from 100% at short range to 26% at long range, which is the inverse of the crystal's electronic permittivity, and is half way between at 0.3 Å. Where a band edge is made of d levels whose shell isn't full, DD-RSH-CAM's gap can be far too wide: by 1 to 3 eV in the monoxides from MnO to NiO (Liu et al., 2020, J. Phys.: Condens. Matter 32, 015502). In our tests it is 0.7 eV too wide in TiO₂, whose shell is empty, and in LiCoO₂, whose cobalt has no moment, it is 6.5 eV where HSE06 gives 4.2.", "The remaining notes are on the crystal's structure and ground state.", "The gap in r²SCAN is typically 20 to 30% too narrow, by our tests."], "caution": "Some of these results are doubtful; see the notes after them.", "values": {"host_band_gap_eV": 6.71, "stable_charges": [2, 1, 0], "further_charges_may_be_stable": true, "transition_levels": [{"charges": "+2/+1", "above_valence_band_eV": 4.17, "below_conduction_band_eV": 2.54}, {"charges": "+1/0", "above_valence_band_eV": 4.87, "below_conduction_band_eV": 1.84}]}, "structure": {"cell": {"a": 4.09, "c": 12.745}, "sites": [["Sr", "4e", 0, 0, 0.3526], ["Hf", "2a", 0, 0, 0], ["O", "4c", 0, 0.5, 0], ["O", "4e", 0, 0, 0.1643]], "relaxed_in": "r²SCAN", "starting_structure": "a calculated one from the Materials Project"}, "ground_state": {"method": "r²SCAN", "program": "our DFT code", "energy_above_hull_meV_per_atom": 25, "magnetic_order": "none"}, "notes_on_the_results": {"notes": ["The perfect crystal gains by a distortion that a defect or a carrier set off in another calculation, so it is probably unstable at 0 K, and these numbers are for the undistorted form.", "Charges from +2 to 0 were calculated, in a supercell of 63 atoms whose images lie 10.8 Å apart. There, at one mean-value k-point, away from Γ, VASP relaxed eight defect structures with PBEsol, and then, with r²SCAN, the best at each charge that the defect held. A relaxation stops, often at its first step in the second functional, once it is predicted to gain under 4 meV more in the first or 8 meV in the second, and that gain is counted. One that runs out of steps may have up to 50 meV left. The size correction (after Kumagai and Oba) uses a static permittivity of 16 to 92 by axis. Of two sites it is on the one that is lowest at a charge of +2, by 0.80 eV in PBEsol. Its other charges were started only there, and on another site its levels may differ.", "As the Fermi level rises through the gap, the defect's charge goes from +2 to +1, then 0. (+2/+1) lies 4.17 eV above the valence-band top and 2.54 eV below the conduction-band bottom. (+1/0) lies 4.87 eV above the valence-band top and 1.84 eV below the conduction-band bottom. No negative state was found to be stable in the gap.", "Counting from the valence-band top, the study from r²SCAN's energies, in HSE06's gap of 5.3 eV, has (+2/+1) at 3.27 eV; (+1/0) at 4.07 eV. That puts (+2/+1) 2.00 eV and (+1/0) 1.20 eV below HSE06's conduction-band bottom.", "At a charge of +2, its nearest Hf (at first 2.09 Å away) moves about 0.05 Å outwards, and its nearest Sr (at first 2.40 Å away) moves about 0.2 Å outwards. At a charge of +1, with one unpaired electron and 42% of the atoms' spin on one Hf and one Sr, its nearest Hf (at first 2.09 Å away) moves by under 0.05 Å on average, and its nearest Sr (at first 2.40 Å away) moves about 0.05 Å outwards. At a charge of 0, its nearest Hf (at first 2.09 Å away) moves about 0.05 Å inwards, and its nearest Sr (at first 2.40 Å away) moves about 0.05 Å outwards.", "No run was made at a negative charge, since the search stops where PBEsol shows no level of the defect's own for more electrons, so such a state isn't ruled out.", "The remaining notes are on the crystal's structure and ground state.", "Another structure of this formula, one from the Materials Project in space group P4_2/ncm, lies 13 meV per atom below the crystal."]}, "run_times": {"this_property": ["Our DFT code, r²SCAN DFPT permittivity and Born charges with their ground state (7 atoms, 100 k-points, further k-points of its own for the field's response): 16 s on 4 vCPUs (AMD EPYC).", "Our DFT code, RPA@r²SCAN dielectric matrix at one q-point with its ground state (7 atoms, 9 k-points, 957 empty bands, 150 eV screening cutoff): 9 s on 16 vCPUs (AMD EPYC).", "Our DFT code, DD-RSH-CAM single point (7 atoms, 75 k-points): 17 s on 16 vCPUs (AMD EPYC).", "Our DFT code, DD-RSH-CAM's screened stand-in single point with band energies (7 atoms, 75 k-points, bands at 3 k-points): 23 s on 16 vCPUs (AMD EPYC).", "Our DFT code, r²SCAN single point (7 atoms, 100 k-points): 8 s on 4 vCPUs (AMD EPYC).", "Our DFT code, HSE06 single point with band energies (7 atoms, 75 k-points, bands at 3 k-points): 24 s on 16 vCPUs (AMD EPYC).", "Our DFT code, r²SCAN single point with band energies (7 atoms, 243 k-points, bands at 4 k-points): 8 s on 4 vCPUs (AMD EPYC).", "Our DFT code, r²SCAN DFPT Γ-point phonons, permittivity and Born charges with their ground state (7 atoms, 100 k-points, further k-points of its own for the field's response): 38 s on 4 vCPUs (AMD EPYC).", "pydefect, finite-size charge corrections, 9 runs: 2 to 5 s each on 4 vCPUs, summing to 26 s.", "Its runs, timed or not, include those on the perfect crystal, and the semilocal search for the defect's structures."]}}